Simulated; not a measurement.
{"formula": "CsGeB3O7", "space_group": "Pna2_1", "property": "relaxed structure and ground state", "method": {"name": "r²SCAN", "program": "ABINIT 10.8.3", "in_general": "The crystal is relaxed with density functional theory in ABINIT, a plane-wave PAW code, using r²SCAN, a meta-GGA functional, with spin. DFT starts from a learned potential's guess (PET-MAD or PET-OMat) where that lies near the starting structure, and from the starting structure too where the guess goes far. A few collinear magnetic orders are tried wherever a moment survives, and the relaxation keeps the starting symmetry unless such an order lowers it. All this is at 0 K, for perfectly ordered crystals, without zero-point energy, spin–orbit coupling, a Hubbard U or long-range dispersion forces. ABINIT's PAW files are the JTH set, which was made with PBE.", "caveats": ["With this program's PAW files, the formation energies of some oxides, nitrides and fluorides lay 0.04 to 0.07 eV per atom from another program's in tests."]}, "structure": {"cell": {"a": 9.592, "b": 9.866, "c": 7.03}, "sites": [["Cs", "4a", 0.0033, 0.172, 0], ["Ge", "4a", 0.2276, 0.3892, 0.4875], ["B", "4a", 0.0407, 0.7184, 0.9534], ["B", "4a", 0.1515, 0.5646, 0.1915], ["B", "4a", 0.1731, 0.5097, 0.8609], ["O", "4a", 0.0742, 0.6742, 0.1476], ["O", "4a", 0.0927, 0.6164, 0.8132], ["O", "4a", 0.1038, 0.851, 0.9151], ["O", "4a", 0.1097, 0.2621, 0.4313], ["O", "4a", 0.1854, 0.546, 0.3795], ["O", "4a", 0.1995, 0.4773, 0.0517], ["O", "4a", 0.2358, 0.4233, 0.7344]], "relaxed_in": "r²SCAN", "starting_structure": "a measured one from the Crystallography Open Database", "before_relaxation": {"space_group": "Pna2_1", "cell": {"a": 9.542, "b": 9.823, "c": 7.009}, "sites": [["Cs", "4a", 0.0035, 0.173, 0], ["Ge", "4a", 0.2301, 0.3904, 0.4883], ["B", "4a", 0.0394, 0.7178, 0.9548], ["B", "4a", 0.1524, 0.5646, 0.1914], ["B", "4a", 0.1749, 0.5109, 0.8611], ["O", "4a", 0.0742, 0.6744, 0.1482], ["O", "4a", 0.0919, 0.6163, 0.8131], ["O", "4a", 0.1014, 0.8522, 0.9145], ["O", "4a", 0.1125, 0.2635, 0.432], ["O", "4a", 0.1875, 0.5469, 0.3796], ["O", "4a", 0.2008, 0.4781, 0.0514], ["O", "4a", 0.2386, 0.4247, 0.7342]]}}, "values": {"volume_Å3_per_atom": 13.86, "density_g_per_cm3": 3.49, "formation_energy_eV_per_atom": -2.381, "band_gap_eV": 5.48, "least_direct_gap_eV": 5.48, "magnetic_order": "none"}, "measured": ["Measured at an unlisted temperature: a = 9.542 Å, b = 9.823 Å and c = 7.009 Å (Kong et al., Inorganic Chemistry, 2008; COD 4306484). The relaxed volume is 1.3% larger. In the measured cell, the relaxed fractional coordinates put every atom within 0.03 Å of its measured place."], "notes_on_the_results": {"notes": ["Relaxed CsGeB₃O₇: space group Pna2_1, 48 atoms in the primitive cell, 13.86 Å³ per atom, 3.49 g/cm³", "Neighbours: Cs has 12 O at 3.00 to 3.87 Å and 1 Ge at 3.80 Å [2 more O at 4.22 to 4.24 Å]. Ge has 4 O (1 at 1.73, 1 at 1.74 and 2 at 1.77 Å) [GeO₄ tetrahedron, angles 105 to 113°]. B1 has 4 O (1 at 1.46, 2 at 1.47 and 1 at 1.49 Å). B2 and B3 have 3 O at 1.35 to 1.40 Å. O1 and O2 have 2 B at 1.35 to 1.49 Å (124 to 125° apart) and 1 Cs at 3.00 to 3.17 Å. O3 and O5 have 1 B at 1.37 to 1.47 Å, 1 Ge at 1.74 to 1.77 Å (B–O–Ge 122 to 126°) and 2 Cs at 3.10 to 3.43 Å. O4 has 1 B at 1.46 Å, 1 Ge at 1.73 Å (B–O–Ge 122°) and 1 Cs at 3.32 Å. O6 has 2 B at 1.39 and 1.40 Å (118° apart) and 2 Cs at 3.29 and 3.57 Å. O7 has 1 B at 1.37 Å, 1 Ge at 1.77 Å (B–O–Ge 137°) and 3 Cs (1 at 3.31, 1 at 3.82 and 1 at 3.87 Å). The shortest Cs–B distance is 3.39 Å.", "Formation energy: −2.381 eV per atom, from bcc Cs (space group Im-3m), Ge (space group Fd-3m), α-rhombohedral B (space group R-3m) and O₂ molecules.", "Magnetism: no moments survive from a start with parallel spins.", "Band gap (r²SCAN): 5.48 eV, direct, at Γ."]}, "run_times": {"this_calculation": ["The learned potential PET-MAD, first guess at the structure, which DFT may not use (48 atoms): 22 s on 4 vCPUs (AMD EPYC).", "ABINIT, r²SCAN single point, 2 runs (48 atoms): 14 min (36 k-points) and 16 min (12 k-points, spin-polarised, light settings) on 16 vCPUs (Intel Xeon).", "The learned potential PET-OMat, finite-difference Hessian to precondition DFT's relaxation (48 atoms): 19 s on 4 vCPUs (AMD EPYC).", "ABINIT, r²SCAN relaxation (48 atoms, 12 k-points, 5 steps): 85 min on 16 vCPUs (Intel Xeon).", "ABINIT, r²SCAN single point with band energies (48 atoms, 16 k-points, bands at 51 k-points): 25 min on 16 vCPUs (Intel Xeon).", "Together these used 37 vCPU-hours."]}}